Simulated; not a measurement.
{"material": "BiScO₃/PbTiO₃ on PbTiO₃(001)", "family": "junctions of perovskite oxides", "design": {"substrate": "PbTiO3", "face": "001", "first": "BiScO3", "second": "PbTiO3"}, "junction": "BiScO₃/PbTiO₃ on PbTiO₃(001)", "structure": "perovskite", "substrate": "PbTiO₃", "face": "(001)", "method": {"program": "dft", "version": "0.2.0 for most permittivities and relaxations of superlattices", "settings": "PAW at 520 eV. Each layer is relaxed in r²SCAN as a strained bulk crystal. Its band edges are those of a dielectric-dependent hybrid, which is PBE0 with its share of exact exchange set once to the inverse of the layer's electronic permittivity in r²SCAN. r²SCAN adds the shifts from a finer k-mesh and from spin–orbit coupling. The potentials at the atoms of an r²SCAN superlattice line up the two layers, whose middles are held while the interfaces relax, and the barriers are the mean of its two interfaces'."}, "check_against_measurements": {"summary": "The barrier for holes was compared with five measured junctions (Schafranek et al., 2011; Treske et al., 2015; Baniecki et al., 2017; Kim et al., 2019; Hoffmann et al., 2026), which are too few for a verdict. Two of the five are photoemission values that their authors think 0.3 and 0.4 eV too small, and two more junctions were left out since laboratories disagree. Its mean error was 0.58 eV in a value, more than the measured values' mean size of 0.34 eV, and 0.43 eV in a change between two junctions, which beats predicting no change (0.73 eV) only through one of the five. Two barriers calculated as 1.1 eV were measured as 0.16 and 0.30 eV, and one calculated as −0.54 eV as 0.15 eV. HSE06, which hadn't been chosen beforehand, did better on the same five, with 0.37 eV in a value and 0.16 eV in a change. The barrier for electrons did worse than predicting no change, with a mean error of 1.2 eV on six junctions, whose values were derived from valence offsets and gaps, or from tunnelling fits that their authors call underestimates (Kim et al., 2017 and 2019; Cho et al., 2021). Alloys and the gaps are unchecked.", "properties": {"barrier for holes": {"bar": "missed, with too few cases, an error in a change of 0.43 eV, against a bar of 0.35 and 0.73 for predicting no change, and an error in a value of 0.58 eV, against a bar of 0.17", "least_change_taken_as_resolved": "0.75 eV"}}, "failed": {"barrier for electrons": "an error in a change of 0.83 eV, against a bar of 0.13 and 0.27 for predicting no change"}}, "warnings": "An alloy is one small ordered cell, the interfaces are undoped, and the atoms don't vibrate. Whether a layer could be grown, or would relax its strain, separate or take another structure, is untested. Each bulk layer keeps a centre of inversion, so a ferroelectric is calculated unpolarised. The superlattice's free planes can polarise. In five junctions with a titanate, barring their moves in the plane changed the r²SCAN line-up by up to 0.05 eV. Relaxed in the DFT code's r²SCAN, eleven alloys' lattice constants lay from 0.1% below to 0.8% above the interpolated ones, so an alloy's strains can be out by that much. Two B cations in equal amounts are in rock-salt order, whose gap may be far from a random alloy's. The layers share an AO plane at one interface and a BO₂ plane at the other, and the barriers are the mean of the two. Those planes leave no charge even where the cations' valences differ, so any electron gas is left out.", "definitions": "The barrier for electrons is the second layer's conduction edge less the first's, and that for holes is the first's valence edge less the second's. Of the four methods, the last is the result, and the only one that the check against measurements speaks of. The substrate only sets the lattice in the plane. Strain is positive under tension, against a lattice that in an alloy is interpolated linearly between calculated ones.", "barriers_from_the_first_layer_into_the_second_eV": {"r²SCAN": {"electrons": -1.686, "holes": 0.215}, "HSE06": {"electrons": -1.479, "holes": 0.158}, "dielectric-dependent hybrid": {"electrons": -1.617, "holes": 0.019}, "that hybrid with spin–orbit coupling": {"electrons": -1.138, "holes": -0.007}}, "calculated_alignment": "between straddling and staggered, as one barrier is under 0.1 eV", "layers": [{"material": "BiScO₃", "is_an_ordered_model_of_an_alloy": false, "strains_along_the_cell_vectors_in_the_plane_percent": [-2.33, -2.33], "principal_strains_in_the_plane_percent": [-2.33, -2.33], "strain_along_the_growth_percent": 2.07, "mean_bonds_A": {"Sc–O": 2.101}, "mean_B_O_B_angles_degrees": {"in the plane": 142.7, "across the plane": 145.7}, "electronic_permittivity_r2scan": 6.05, "share_of_exact_exchange": 0.165, "orbitals_of_the_edges_r2scan": {"valence": {"O 2p": 0.759, "Sc 3d": 0.027, "Bi 6s": 0.194, "Bi 6p": 0.011}, "conduction": {"O 2s": 0.128, "O 2p": 0.108, "Sc 3s": 0.006, "Sc 4s": 0.011, "Sc 3d": 0.248, "Bi 6p": 0.499}}, "gap_eV": {"r²SCAN": 3.34, "HSE06": 4.002, "dielectric-dependent hybrid": 4.099, "that hybrid with spin–orbit coupling": 3.612}, "structure_before_relaxing_A": {"symbols": ["O", "O", "O", "O", "O", "O", "O", "O", "O", "O", "O", "O", "Sc", "Sc", "Sc", "Sc", "Bi", "Bi", "Bi", "Bi"], "cell": [[5.564, 0.0, 0.0], [0.0, 5.564, 0.0], [0.0, 0.0, 8.172009]], "positions": [[1.2519, 1.5301, -0.204295], [4.0339, 1.2519, 0.204295], [1.5301, 4.3121, -0.204295], [4.3121, 4.0339, 0.204295], [0.278208, 0.0, 2.043002], [2.503792, 2.782, 2.043002], [1.2519, 1.5301, 4.290299], [4.0339, 1.2519, 3.88171], [1.5301, 4.3121, 4.290299], [4.3121, 4.0339, 3.88171], [-0.278208, 0.0, 6.129007], [3.060208, 2.782, 6.129007], [0.0, 0.0, 0.0], [2.782, 2.782, 0.0], [0.0, 0.0, 4.086004], [2.782, 2.782, 4.086004], [2.782, 0.0, 2.043002], [0.0, 2.782, 2.043002], [2.782, 0.0, 6.129007], [0.0, 2.782, 6.129007]]}, "structure_after_relaxing_A": {"symbols": ["O", "O", "O", "O", "O", "O", "O", "O", "O", "O", "O", "O", "Sc", "Sc", "Sc", "Sc", "Bi", "Bi", "Bi", "Bi"], "cell": [[5.564, 0.0, 0.0], [0.0, 5.564, 0.0], [0.0, 0.0, 8.223875]], "positions": [[1.043453, 1.720369, 7.764712], [3.825453, 1.061631, 0.459163], [1.738547, 4.502369, 7.764712], [4.520547, 3.843631, 0.459163], [0.615737, 0.153954, 2.055969], [2.166263, 2.935954, 2.055969], [1.043453, 1.720369, 4.5711], [3.825453, 1.061631, 3.652774], [1.738547, 4.502369, 4.5711], [4.520547, 3.843631, 3.652774], [4.948263, -0.153954, 6.167906], [3.397737, 2.628046, 6.167906], [0.0, -0.0, 0.0], [2.782, 2.782, 0.0], [-0.0, -0.0, 4.111937], [2.782, 2.782, 4.111937], [2.838111, -0.204185, 2.055969], [-0.056111, 2.577815, 2.055969], [2.725889, 0.204185, 6.167906], [0.056111, 2.986185, 6.167906]]}}, {"material": "PbTiO₃", "is_an_ordered_model_of_an_alloy": false, "strains_along_the_cell_vectors_in_the_plane_percent": [0.0, 0.0], "principal_strains_in_the_plane_percent": [-0.0, -0.0], "strain_along_the_growth_percent": -0.04, "mean_bonds_A": {"Ti–O": 1.969}, "mean_B_O_B_angles_degrees": {"in the plane": 175.1, "across the plane": 173.2}, "electronic_permittivity_r2scan": 7.59, "share_of_exact_exchange": 0.132, "orbitals_of_the_edges_r2scan": {"valence": {"O 2p": 0.735, "Pb 6s": 0.264}, "conduction": {"Ti 3d": 0.999}}, "gap_eV": {"r²SCAN": 1.869, "HSE06": 2.681, "dielectric-dependent hybrid": 2.5, "that hybrid with spin–orbit coupling": 2.467}, "structure_before_relaxing_A": {"symbols": ["O", "O", "O", "O", "O", "O", "O", "O", "O", "O", "O", "O", "Ti", "Ti", "Ti", "Ti", "Pb", "Pb", "Pb", "Pb"], "cell": [[5.564, 0.0, 0.0], [0.0, 5.564, 0.0], [0.0, 0.0, 7.869]], "positions": [[1.2519, 1.5301, -0.196717], [4.0339, 1.2519, 0.196717], [1.5301, 4.3121, -0.196717], [4.3121, 4.0339, 0.196717], [0.278211, 0.0, 1.96725], [2.503789, 2.782, 1.96725], [1.2519, 1.5301, 4.131217], [4.0339, 1.2519, 3.737783], [1.5301, 4.3121, 4.131217], [4.3121, 4.0339, 3.737783], [-0.278211, 0.0, 5.90175], [3.060211, 2.782, 5.90175], [0.0, 0.0, 0.0], [2.782, 2.782, 0.0], [0.0, 0.0, 3.9345], [2.782, 2.782, 3.9345], [2.782, 0.0, 1.96725], [0.0, 2.782, 1.96725], [2.782, 0.0, 5.90175], [0.0, 2.782, 5.90175]]}, "structure_after_relaxing_A": {"symbols": ["O", "O", "O", "O", "O", "O", "O", "O", "O", "O", "O", "O", "Ti", "Ti", "Ti", "Ti", "Pb", "Pb", "Pb", "Pb"], "cell": [[5.564, 0.0, 0.0], [0.0, 5.564, 0.0], [0.0, 0.0, 7.865504]], "positions": [[1.386644, 1.395378, 7.780727], [4.168644, 1.386622, 0.084777], [1.395356, 4.177378, 7.780727], [4.177356, 4.168622, 0.084777], [0.11745, 0.000307, 1.966376], [2.66455, 2.782307, 1.966376], [1.386644, 1.395378, 4.017528], [4.168644, 1.386622, 3.847975], [1.395356, 4.177378, 4.017528], [4.177356, 4.168622, 3.847975], [5.44655, -0.000307, 5.899128], [2.89945, 2.781693, 5.899128], [-0.0, 0.0, 0.0], [2.782, 2.782, 0.0], [-0.0, 0.0, 3.932752], [2.782, 2.782, 3.932752], [2.786169, -0.000458, 1.966376], [-0.004169, 2.781542, 1.966376], [2.777831, 0.000458, 5.899128], [0.004169, 2.782458, 5.899128]]}}], "superlattice": {"thicknesses_A": {"BiScO₃": 22.6, "PbTiO₃": 25.6}, "atoms_held": [1, 3, 6, 8, 11, 14, 17, 20, 23, 26, 29, 31, 34, 36, 39, 42, 45, 48, 51, 53, 56, 59, 63, 66, 70, 73, 76, 79, 82, 85, 89, 92, 95, 98, 102, 105, 108, 111, 115, 118], "structure_before_relaxing_A": {"symbols": ["O", "O", "O", "O", "O", "O", "O", "O", "O", "O", "O", "O", "O", "O", "O", "O", "O", "O", "O", "O", "O", "O", "O", "O", "O", "O", "O", "O", "O", "O", "O", "O", "O", "Sc", "Sc", "Sc", "Sc", "Sc", "Sc", "Sc", "Sc", "Sc", "Sc", "Sc", "Bi", "Bi", "Bi", "Bi", "Bi", "Bi", "Bi", "Bi", "Bi", "Bi", "Bi", "O", "O", "O", "O", "O", "O", "O", "O", "O", "O", "O", "O", "O", "O", "O", "O", "O", "O", "O", "O", "O", "O", "O", "O", "O", "O", "O", "O", "O", "O", "O", "O", "O", "O", "O", "O", "O", "O", "O", "Ti", "Ti", "Ti", "Ti", "Ti", "Ti", "Ti", "Ti", "Ti", "Ti", "Ti", "Ti", "Ti", "Pb", "Pb", "Pb", "Pb", "Pb", "Pb", "Pb", "Pb", "Pb", "Pb", "Pb", "Pb", "Pb"], "cell": [[5.564, 0.0, 0.0], [0.0, 5.564, 0.0], [0.0, 0.0, 48.178544]], "positions": [[1.043453, 1.720369, 47.719381], [1.043453, 1.720369, 7.764712], [1.043453, 1.720369, 15.988587], [3.825453, 1.061631, 8.683038], [3.825453, 1.061631, 16.906913], [1.738547, 4.502369, 47.719381], [1.738547, 4.502369, 7.764712], [1.738547, 4.502369, 15.988587], [4.520547, 3.843631, 8.683038], [4.520547, 3.843631, 16.906913], [0.615737, 0.153954, 2.055969], [0.615737, 0.153954, 10.279844], [0.615737, 0.153954, 18.503719], [2.166263, 2.935954, 2.055969], [2.166263, 2.935954, 10.279844], [2.166263, 2.935954, 18.503719], [1.043453, 1.720369, 4.5711], [1.043453, 1.720369, 12.794975], [1.043453, 1.720369, 21.01885], [3.825453, 1.061631, 3.652774], [3.825453, 1.061631, 11.876649], [3.825453, 1.061631, 20.100524], [1.738547, 4.502369, 4.5711], [1.738547, 4.502369, 12.794975], [1.738547, 4.502369, 21.01885], [4.520547, 3.843631, 3.652774], [4.520547, 3.843631, 11.876649], [4.520547, 3.843631, 20.100524], [4.948263, 5.410046, 6.167906], [4.948263, 5.410046, 14.391781], [3.397737, 2.628046, 6.167906], [3.397737, 2.628046, 14.391781], [3.397737, 2.628046, 22.615656], [0.0, 0.0, 0.0], [0.0, 0.0, 8.223875], [0.0, 0.0, 16.44775], [2.782, 2.782, 8.223875], [2.782, 2.782, 16.44775], [0.0, 0.0, 4.111937], [0.0, 0.0, 12.335812], [0.0, 0.0, 20.559687], [2.782, 2.782, 4.111937], [2.782, 2.782, 12.335812], [2.782, 2.782, 20.559687], [2.838111, 5.359815, 2.055969], [2.838111, 5.359815, 10.279844], [2.838111, 5.359815, 18.503719], [5.507889, 2.577815, 2.055969], [5.507889, 2.577815, 10.279844], [5.507889, 2.577815, 18.503719], [2.725889, 0.204185, 6.167906], [2.725889, 0.204185, 14.391781], [0.056111, 2.986185, 6.167906], [0.056111, 2.986185, 14.391781], [0.056111, 2.986185, 22.615656], [1.386644, 1.395378, 24.497255], [1.386644, 1.395378, 32.362759], [1.386644, 1.395378, 40.228263], [4.168644, 1.386622, 24.666809], [4.168644, 1.386622, 32.532313], [4.168644, 1.386622, 40.397817], [4.168644, 1.386622, 0.084777], [1.395356, 4.177378, 24.497255], [1.395356, 4.177378, 32.362759], [1.395356, 4.177378, 40.228263], [4.177356, 4.168622, 24.666809], [4.177356, 4.168622, 32.532313], [4.177356, 4.168622, 40.397817], [4.177356, 4.168622, 0.084777], [0.11745, 0.000307, 26.548408], [0.11745, 0.000307, 34.413912], [0.11745, 0.000307, 42.279416], [2.66455, 2.782307, 26.548408], [2.66455, 2.782307, 34.413912], [2.66455, 2.782307, 42.279416], [1.386644, 1.395378, 28.59956], [1.386644, 1.395378, 36.465064], [1.386644, 1.395378, 44.330568], [4.168644, 1.386622, 28.430007], [4.168644, 1.386622, 36.295511], [4.168644, 1.386622, 44.161015], [1.395356, 4.177378, 28.59956], [1.395356, 4.177378, 36.465064], [1.395356, 4.177378, 44.330568], [4.177356, 4.168622, 28.430007], [4.177356, 4.168622, 36.295511], [4.177356, 4.168622, 44.161015], [5.44655, 5.563693, 22.615656], [5.44655, 5.563693, 30.48116], [5.44655, 5.563693, 38.346664], [5.44655, 5.563693, 46.212168], [2.89945, 2.781693, 30.48116], [2.89945, 2.781693, 38.346664], [2.89945, 2.781693, 46.212168], [0.0, 0.0, 24.582032], [0.0, 0.0, 32.447536], [0.0, 0.0, 40.31304], [2.782, 2.782, 24.582032], [2.782, 2.782, 32.447536], [2.782, 2.782, 40.31304], [2.782, 2.782, 0.0], [0.0, 0.0, 28.514784], [0.0, 0.0, 36.380288], [0.0, 0.0, 44.245792], [2.782, 2.782, 28.514784], [2.782, 2.782, 36.380288], [2.782, 2.782, 44.245792], [2.786169, 5.563542, 26.548408], [2.786169, 5.563542, 34.413912], [2.786169, 5.563542, 42.279416], [5.559831, 2.781542, 26.548408], [5.559831, 2.781542, 34.413912], [5.559831, 2.781542, 42.279416], [2.777831, 0.000458, 22.615656], [2.777831, 0.000458, 30.48116], [2.777831, 0.000458, 38.346664], [2.777831, 0.000458, 46.212168], [0.004169, 2.782458, 30.48116], [0.004169, 2.782458, 38.346664], [0.004169, 2.782458, 46.212168]]}, "structure_after_relaxing_A": {"symbols": ["O", "O", "O", "O", "O", "O", "O", "O", "O", "O", "O", "O", "O", "O", "O", "O", "O", "O", "O", "O", "O", "O", "O", "O", "O", "O", "O", "O", "O", "O", "O", "O", "O", "Sc", "Sc", "Sc", "Sc", "Sc", "Sc", "Sc", "Sc", "Sc", "Sc", "Sc", "Bi", "Bi", "Bi", "Bi", "Bi", "Bi", "Bi", "Bi", "Bi", "Bi", "Bi", "O", "O", "O", "O", "O", "O", "O", "O", "O", "O", "O", "O", "O", "O", "O", "O", "O", "O", "O", "O", "O", "O", "O", "O", "O", "O", "O", "O", "O", "O", "O", "O", "O", "O", "O", "O", "O", "O", "O", "Ti", "Ti", "Ti", "Ti", "Ti", "Ti", "Ti", "Ti", "Ti", "Ti", "Ti", "Ti", "Ti", "Pb", "Pb", "Pb", "Pb", "Pb", "Pb", "Pb", "Pb", "Pb", "Pb", "Pb", "Pb", "Pb"], "cell": [[5.564, 0.0, 0.0], [0.0, 5.564, 0.0], [0.0, 0.0, 48.178544]], "positions": [[1.177876, 1.707156, 48.085235], [1.043453, 1.720369, 7.764712], [1.04327, 1.729236, 15.988288], [3.825453, 1.061631, 8.683038], [3.857097, 1.09319, 16.928098], [1.771078, 4.44276, 48.124455], [1.738547, 4.502369, 7.764712], [1.742694, 4.516167, 15.989467], [4.520547, 3.843631, 8.683038], [4.533874, 3.847519, 16.898307], [0.561605, 0.134149, 2.116838], [0.615737, 0.153954, 10.279844], [0.588312, 0.242358, 18.466589], [2.259367, 2.948208, 2.070629], [2.166263, 2.935954, 10.279844], [2.174848, 2.885657, 18.4653], [1.067536, 1.713506, 4.588786], [1.043453, 1.720369, 12.794975], [0.989643, 1.778941, 20.941218], [3.911655, 1.122717, 3.621011], [3.825453, 1.061631, 11.876649], [3.841338, 1.077812, 20.066637], [1.773534, 4.516675, 4.540118], [1.738547, 4.502369, 12.794975], [1.783419, 4.569967, 20.676281], [4.520366, 3.84482, 3.688508], [4.520547, 3.843631, 11.876649], [4.580087, 3.780958, 20.434223], [4.946948, 5.411456, 6.184151], [4.948263, 5.410046, 14.391781], [3.404388, 2.62578, 6.18513], [3.397737, 2.628046, 14.391781], [3.159738, 2.72478, 22.621186], [0.020754, -0.066214, 0.08827], [0.0, 0.0, 8.223875], [-0.023071, 0.001876, 16.415961], [2.782, 2.782, 8.223875], [2.797358, 2.790645, 16.438236], [-0.015263, -0.00476, 4.137617], [0.0, 0.0, 12.335812], [0.036644, 0.031901, 20.531722], [2.805005, 2.762361, 4.134609], [2.782, 2.782, 12.335812], [2.698839, 2.773678, 20.520471], [2.763479, 5.264708, 2.025564], [2.838111, 5.359815, 10.279844], [2.776058, 5.372573, 18.531259], [5.446756, 2.532536, 2.086148], [5.507889, 2.577815, 10.279844], [5.510351, 2.535001, 18.506986], [2.719316, 0.194212, 6.171905], [2.725889, 0.204185, 14.391781], [0.056278, 2.976786, 6.165951], [0.056111, 2.986185, 14.391781], [-0.188104, 3.074563, 22.486868], [1.385895, 1.368242, 24.438992], [1.386644, 1.395378, 32.362759], [1.375961, 1.469512, 40.223186], [4.16539, 1.292678, 24.709841], [4.168644, 1.386622, 32.532313], [4.182268, 1.453362, 40.388377], [3.906324, 1.237507, 0.440926], [1.472812, 4.149972, 24.440404], [1.395356, 4.177378, 32.362759], [1.41838, 4.252816, 40.229794], [4.262779, 4.050202, 24.723158], [4.177356, 4.168622, 32.532313], [4.170623, 4.23164, 40.387072], [4.370653, 3.8949, 0.492283], [0.170611, -0.106466, 26.549828], [0.11745, 0.000307, 34.413912], [0.129422, 0.110376, 42.275827], [2.678719, 2.678498, 26.548463], [2.66455, 2.782307, 34.413912], [2.669722, 2.883967, 42.288664], [1.426187, 1.30943, 28.605903], [1.386644, 1.395378, 36.465064], [1.383922, 1.490656, 44.347018], [4.172542, 1.309323, 28.437325], [4.168644, 1.386622, 36.295511], [4.199939, 1.487703, 44.145349], [1.397404, 4.100723, 28.614766], [1.395356, 4.177378, 36.465064], [1.423759, 4.265501, 44.35317], [4.208906, 4.088641, 28.431274], [4.177356, 4.168622, 36.295511], [4.158532, 4.252431, 44.154118], [5.366115, 5.36599, 22.640625], [5.458171, 5.490849, 30.481571], [5.44655, 5.563693, 38.346664], [5.404552, 5.679158, 46.181135], [2.910385, 2.710325, 30.482176], [2.89945, 2.781693, 38.346664], [2.979451, 2.857253, 46.276375], [-0.013035, 0.128227, 24.59095], [0.0, 0.0, 32.447536], [-0.007285, -0.09269, 40.31183], [2.785172, 2.893602, 24.593029], [2.782, 2.782, 32.447536], [2.782136, 2.690833, 40.304655], [2.706982, 2.715586, 0.06834], [0.005717, 0.109615, 28.518446], [0.0, 0.0, 36.380288], [-0.01897, -0.108824, 44.264524], [2.782276, 2.892281, 28.521095], [2.782, 2.782, 36.380288], [2.789607, 2.681059, 44.24898], [2.760007, 5.764729, 26.55742], [2.786169, 5.563542, 34.413912], [2.751072, 5.356266, 42.270816], [5.539317, 2.983312, 26.54349], [5.559831, 2.781542, 34.413912], [5.563048, 2.570114, 42.269085], [2.68885, 0.14356, 22.593363], [2.775665, 0.150917, 30.490732], [2.777831, 0.000458, 38.346664], [2.754619, -0.160062, 46.182475], [-0.00723, 2.934519, 30.487658], [0.004169, 2.782458, 38.346664], [-0.022139, 2.60563, 46.171796]]}}, "run_times": ["r²SCAN relaxation of a strained layer in the DFT code, 4 runs (20 atoms): 33 to 79 s each on 16 vCPUs (AMD EPYC, Intel Xeon).", "r²SCAN bands and permittivity of a strained layer in the DFT code, 2 runs (20 atoms): 102 to 109 s each on 16 vCPUs (Intel Xeon).", "r²SCAN, HSE06, dielectric-dependent hybrid and spin–orbit levels of a strained layer in the DFT code, 2 runs (20 atoms): 115 to 224 s each on 16 vCPUs (AMD EPYC, Intel Xeon).", "r²SCAN relaxation of the superlattice (120 atoms): 358 s on 16 vCPUs (AMD EPYC)."]}